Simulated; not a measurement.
{"step": "Nb(CH3)3Cl2* → Nb(CH2)(CH3)2Cl2* + H*", "covered_by": "Nb*, 26 in the cell, or 16.9 a nm²", "face": "NbSi₂(10-12)", "about": "Part of a network of reactions for the thermal atomic layer deposition of NbSi2 on itself. The slab was cut from the crystal at rev-vdW-DF2's lattice (a = 4.810, c = 6.607 Å), and is 7.6 Å thick, with its lowest 52% of atoms held and Si outermost. In rev-vdW-DF2 it had the lowest surface energy, by only 1 to 3%, of 24 endings of 6 low-index faces that aren't polar, each in its smallest cell, at chemical potentials midway between those of the film's equilibria with its two neighbouring solids. In rev-vdW-DF2's tests of this slab with Cl, CO and an adatom, a finer k-mesh than the energies' moved an energy of adsorption by up to 0.006 eV (0.5%), a wider cell (where the site was the same) by 0.01 eV (1.0%), and more held layers by 0.03 eV (2.5%), where the percentages are of those energies' mean size.", "method": "Plane-wave PAW DFT in our DFT code. rev-vdW-DF2 made the structures and vibrations, from starts that learned potentials proposed, and r²SCAN+rVV10, optB88-vdW and RPBE are single points on those structures. optB88-vdW is close kin to rev-vdW-DF2, so their agreement shows little. RPBE has no dispersion, so it binds large fragments too weakly, to the slab and to each other. A star marks what is adsorbed. Energies are electronic, with no zero-point energy unless they say so. PET-MAD ran with D3 dispersion. The slab is Nb27Si60, with its lowest 45 atoms held, in a cell of 1.53 nm² by 27.5 Å, with a dipole correction. Its k-mesh is 2×2 shifted for structures and 3×3 shifted for energies, which are extrapolated from a Gaussian smearing of 0.2 eV. Each energy had a search for lower electronic states. rev-vdW-DF2's also tested for a magnet, and the other methods have spin only where it found one. In a bond or a structure the slab's atoms are marked (s) and the layer's (l), and z is from the slab's highest atom under the layer alone. Atoms count as bonded within 1.22 times the sum of their covalent radii plus 0.1 Å, and hollows of different stacking aren't told apart. Wavenumbers are with the slab held still, so by the reduced mass the stretch of a bond to one of its atoms is too low, by up to about half where that atom is much the lighter. The layer is held still too, so the stretch of a heavy atom's bond to one of its light atoms can be several times too low. The layer serves as the surface. Its atoms stay near their places in the lowest arrangement found in which all touch the slab, and none of the slab's moves by over about 1.8 Å. Each energy is taken against that layer alone. Whatever the equation names is added to the whole layer. Whether such a layer would form, or last at a process's temperature, isn't tested here. Each reactant and product is at its lowest found, in a cell of its own with the whole layer.", "the_layer_alone_in_rev-vdW-DF2": {"copies_by_their_bonds": {"Nb to 1 Si": 9, "Nb to 1 Nb and 2 Si": 4, "Nb to 2 Nb and 5 Si": 3, "Nb to 1 Nb and 3 Si": 3, "Nb to 3 Nb and 4 Si": 3, "Nb to 2 Nb and 3 Si": 2, "Nb to 1 Nb and 1 Si": 1, "Nb to 2 Nb and 4 Si": 1}, "contacts_of_bonding_length_between_copies": {"Nb–Nb": 82}, "it_rebuilds_the_face": "It moves atoms of the slab by up to about 1.8 Å."}, "search": "The learned potential PET-MAD began 18 scans and 40 guesses with the bonds half made, and refined the lowest. DFT tried 3 of its lowest paths, and a lower one may exist. Moves between sites are taken to be faster than the step.", "known_errors": ["Against 15 barriers of small molecules on Ru, Rh, Ir and NiAl, derived from measurements (three are those of functionals that match molecular beams, one of them RPBE), the mean absolute error was 0.41 eV (46% of the mean size) in rev-vdW-DF2, 0.50 (55%) in r²SCAN+rVV10, 0.35 (39%) in optB88-vdW and 0.16 (18%) in RPBE. On average rev-vdW-DF2 put the 7 from the gas 0.56 eV (77%) too low, the 5 splittings on the surface 0.29 eV (31%) too low and the 3 recombinations 0.28 eV (22%) too high. In rev-vdW-DF2, 29 differences between them of over 0.2 eV (0.87 on average) were 58% off, and 86% had the right sign. So rev-vdW-DF2 missed our pass mark (0.2 eV and 25%, with differences under 50% off and 85% right in sign). RPBE met it. Trends between faces are barely tested. No measured case had a halogen, a precursor or a large ligand, or was on Mo or a silicide.", "In all 26 whole reactions that were checked against tabulated enthalpies (of metal halides, carbonyls and RuO₄), all four methods put the way from the gaseous precursor to the film too far uphill, by a mean 1.6 to 1.9 eV a molecule (47% to 57% of the mean size). Their spread doesn't show this error, and how it's shared among the steps is unknown.", "That check is of clean faces. Among spectators only two values were checked, water's binding among O on Ru and CO's barrier to burning among O on Rh (with 0.44 of a layer, against the measured 0.5), and the mean absolute error was 0.18 eV (20% of the mean size) in rev-vdW-DF2, 0.33 (37%) in r²SCAN+rVV10, 0.18 (21%) in optB88-vdW and 0.27 (30%) in RPBE. These are too few for a pass.", "A lower arrangement may exist. A fragment that is no step's reactant has seldom had such a start.", "Of 161 random states and tops on covered faces, a search twice as long from another seed found one lower by over 0.1 eV for 29 (18%), by 1.12 eV at most, and only a higher one for 25. It found one for 1 of the 2 that had none.", "In 14 random cases with no spin in the narrower cells, VASP's r²SCAN+rVV10 gave the saddles' heights over their two ends within 0.008 eV of this program's on average (1.0% of their mean size), and 0.04 eV at worst."], "outcome": "On the lowest proposed path DFT couldn't converge this step's saddle, so the barrier is only an estimate, which may be too high or too low. The top is no stationary point: DFT relaxed it with its reacting coordinates held where PET-MAD's path was highest, and with springs on any other bond within the adsorbate that was about to part. ", "in_rev-vdW-DF2": {"apart": {"Nb(CH3)3Cl2*": "Nb to 4 Nb; C to 1 Nb (×2); H to 1 Nb (×3); Cl to 1 Nb; Cl to 2 Nb", "H*": "H to 3 Nb"}, "at_the_top": {"bonds_to_the_slab_Å": {"Nb1–Nb(l)": [2.75, 3.05, 3.05, 3.22, 3.3, 3.51], "C6–Nb(l)": [2.26], "H7–Nb(l)": [2.09], "C10–Nb(l)": [2.33, 2.38, 2.42], "H12–Nb(l)": [2.17], "H13–Nb(l)": [2.0, 2.02], "Cl14–Nb(l)": [2.52, 2.64], "Cl15–Nb(l)": [2.55, 2.66]}, "own_bonds_Å": {"Nb1–C2": 2.3, "Nb1–C6": 2.46, "C6–H7": 1.15, "Nb1–C10": 2.43, "Nb1–H11": 2.27, "C10–H12": 1.15, "Nb1–Cl14": 2.55, "Nb1–Cl15": 2.6}, "bader_charge_e": -2.07, "bader_charges_e": {"Nb1": 1.24, "C2": -0.36, "C6": -0.53, "C10": -0.82, "Cl14": -0.67, "Cl15": -0.7}, "work_function_eV": {"the_layer_alone": 4.13, "with_it": 4.18}, "wavenumbers_cm-1": "993i 71 111 124 135 140 153 161 164 199 222 226 236 246 253 259 308 322 386 420 444 459 512 617 664 698 824 851 1143 1164 1222 1230 1310 1314 1399 1406 1427 2488 2493 2848 2902 2946 2974 3003 3022", "structure_Å": "Nb1 0.00 0.00 2.92; C2 0.43 -0.63 5.09; H3 0.81 -1.66 5.15; H4 -0.49 -0.59 5.69; H5 1.18 0.03 5.57; C6 -1.56 1.32 4.28; H7 -2.11 2.32 4.22; H8 -0.72 1.60 4.94; H9 -2.23 0.65 4.85; C10 1.89 -1.49 2.56; H11 2.00 -0.89 3.49; H12 1.87 -2.56 2.97; H13 3.16 -1.02 2.06; Cl14 -1.54 -2.02 3.18; Cl15 1.72 1.91 3.29; Nb(l) 2.07 -0.60 0.42; Nb(l) 0.05 2.61 1.34; Nb(l) -1.02 0.44 -0.11; Nb(l) -2.41 1.74 2.23; Nb(l) -2.96 -1.04 1.34; Nb(l) 0.06 -2.05 1.07; Nb(l) 3.50 -2.94 1.58; Nb(l) 3.08 1.59 1.15"}}, "notes": ["Where a top lies below the reactants or the products, the barrier is only the rise to the higher of those."], "doubts": ["Some of these results are doubtful; see the notes after them."], "notes_on_the_results": {"doubts": ["Nb(CH3)3Cl2* moves distant atoms of the slab or the layer by up to 1.4 Å, so its energy may include a change of the face itself.", "In rev-vdW-DF2 4 of 5 starts of Nb(CH3)3Cl2* didn't stay as they were. The lowest of those became Nb(CH3)2Cl2* + CH3*, 0.76 eV below the given state, which may be short-lived.", "On PET-MAD 69 of 112 starts of Nb(CH3)3Cl2* broke up, so it may split as it lands. Its state is only the lowest that stayed whole.", "H* moves an atom of the slab or the layer by 1.6 Å, so it doesn't simply lie on the face as that was cut.", "In rev-vdW-DF2 2 of 5 starts of H* didn't stay as they were. The lowest of those moved an atom of the surface by 1.6 Å, 0.04 eV above the given state.", "The top moves distant atoms of the slab or the layer by up to 1.59 Å, so its energy may include a change of the face itself.", "The top is taken against the reactant's rearranged layer too.", "The layer itself may not last. In rev-vdW-DF2 a structure of it in which one of the slab's atoms left its site lay 1.15 eV lower, and was set aside."]}, "run_times": ["a search for a fragment's layers with the learned potential PET-MAD (117 atoms): 2,998 s on 16 vCPUs (AMD EPYC).", "anneals by molecular dynamics, and relaxations with a learned potential, and not DFT (113 atoms): 100 s on one shared H100.", "relaxations with a learned potential, and not DFT (113 atoms): 2 s on one shared H100.", "rev-vdW-DF2 relaxation of a slab in our DFT code, 5 runs (113 atoms): 235 to 421 s each on 16 vCPUs (AMD EPYC, Intel Xeon).", "rev-vdW-DF2 single point on a slab in our DFT code, with a search for lower electronic states, 6 runs (113 to 128 atoms): 140 to 1,297 s each on 16 vCPUs (AMD EPYC, Intel Xeon).", "a search for a fragment's poses with the learned potential PET-MAD (128 atoms): 2,600 s on 16 vCPUs (Intel Xeon).", "a search for a step's saddles with the learned potential PET-MAD, 2 runs (128 atoms): 1,432 to 1,758 s each on 16 vCPUs (AMD EPYC, Intel Xeon).", "rev-vdW-DF2 search for a saddle and its ends in our DFT code, with the learned potential PET-MAD choosing the steps (128 atoms): 7,570 s on 16 vCPUs (Intel Xeon).", "r²SCAN+rVV10 single point on a slab in our DFT code, with a search for lower electronic states, 3 runs (113 to 128 atoms): 300 to 793 s each on 16 vCPUs (AMD EPYC, Intel Xeon).", "optB88-vdW single point on a slab in our DFT code, with a search for lower electronic states, 3 runs (113 to 128 atoms): 182 to 236 s each on 16 vCPUs (Intel Xeon).", "RPBE single point on a slab in our DFT code, with a search for lower electronic states, 3 runs (113 to 128 atoms): 103 to 209 s each on 16 vCPUs (Intel Xeon).", "rev-vdW-DF2 force constants of an adsorbate by finite differences in our DFT code, 3 runs (128 atoms): 630 to 1,020 s each on 16 vCPUs (AMD EPYC, Intel Xeon)."]}